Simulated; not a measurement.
{"property": "binding of a point defect to a dislocation", "host": "Si", "host_structure": "diamond-cubic", "dislocation": "perfect screw dislocation", "burgers_vector": "1/2⟨110⟩, 3.85 Å long", "line": "⟨110⟩", "form": "glide set, reconstructed with a double period, which in r²SCAN lies 0.08 eV/Å above the lowest form found", "defect": "interstitial Zn", "series": ["Interstitials at the perfect screw dislocation (glide set) in Si, by defect", "Interstitial Zn at the dislocations of Si, by dislocation", "Interstitial Zn at the perfect screw dislocation (glide set) in diamond-cubic elements, by host"], "definition": "The defect's energy in the perfect crystal less that at its best place found at the core, each over the same cell without it, so that a positive value means attraction. The defect is defined by the atoms added and removed, and may take any shape. The main value has the Fermi level at the middle of each method's own gap, and on each side the charge that HSE06 makes stable there, among those found. The cores' own bands keep their filling.", "cell": "A periodic cell of 576 atoms, 15.4 Å long along the line, has two straight dislocations of opposite sign. Each lies 19 Å from the nearest other, and the cell was strained to cancel its mean stress, except along the line. They were begun undissociated, and the cell is too small for widely split partials. One dislocation takes the defect.", "method": "Plane-wave PAW DFT in our DFT code, at 0 K, with no vibrations or spin–orbit coupling. Every run has a cutoff of 330 eV (the middle of its fade, and below the program's default for many elements) and Gaussian smearing of 0.01 eV. r²SCAN relaxed the structures, at its own lattice. The values in HSE06 and a dielectric-dependent r²SCAN hybrid (8.5% exact exchange, which is 1/ε∞ in r²SCAN) are single points on those. Each supercell's energy follows our DFT code's search for lower electronic states, magnetic ones included. The reference is a perfect supercell of 576 atoms with the same length along the line. Forces are under 0.02 eV/Å, at the k-point (¼, ¼, ¼). Charged cells have Kumagai and Oba's correction, with r²SCAN's static permittivity (a mean of 11.7), and the two cells are aligned by the potential at the atoms farthest from the cores. A charge counts only where our own test finds its carriers bound to the defect, and not spread through the cell or along a core. A carrier that only a hybrid's own relaxation would trap is missed.", "search": "At the core the learned potential PET-MAD made 96 relaxations, from unlike hollows and other places and from random leaps. At each charge of the main search another learned potential relaxed 76 starts. In 136 more in all, the interstitial had changed places with a near atom. DFT relaxed 12 structures: the lowest of those, and at other charges its own lowest. The perfect crystal was searched likewise, with 6 in DFT.", "known_errors": "This kind of calculation missed its small check against measurements. In Si, r²SCAN binds neutral O 44% and neutral B 90% more strongly than measured, and neutral Au 53% more weakly, though measurements average over sites. A weaker check of sites, mostly against images of nitride alloys, passed with 9 of 10: in eight cases in GaN, AlN and diamond (four from one experiment) r²SCAN puts the solute on the observed side of the core, as its size alone would, and in GaN it picks the dislocation that gathers more Al, but not the one that gathers more Mg. Binding energies in other hosts, and the charge levels, are unchecked. In 15 repeats, a cell with 1.8 times the atoms changed r²SCAN's binding by 0.025 eV (3%) on average, and by up to 0.08 eV (20%) for a charged dopant in GaAs. In 5, a longer line changed it by 0.016 eV (1%) on average. In 29 random cases, two searches from different seeds, one twice as wide and neither with exchanges of atoms, gave main values within 0.05 eV in 25. For a vacancy and an interstitial in SiC they differed by 0.6 and 0.7 eV (19 and 66%). In 6 cases the energy at some charge differed by over 0.1 eV, so the other charges and the levels are less sure. On 67 bindings in 14 semiconductors, r²SCAN in VASP differed by 0.024 eV (2%) on average, and at most by 0.18 eV (43%), for Cu in InP. That leaves out five in which VASP ended in another spin state, and those in which it gave no value. In 58 tests of r²SCAN, PBEsol and RPBE on small cells, these settings gave forces within 0.5% of those at 600 eV with the default cores.", "doubts": ["Some of these results are doubtful; see the notes after them."], "charge": {"at_the_core": 0, "in_the_perfect_crystal": 1}, "binding_energy_eV": {"r²SCAN": 1.34, "HSE06": 1.42, "dielectric-dependent r²SCAN hybrid": 1.39}, "agreement": "All find attraction. They span 0.08 eV, or 6% of their mean size.", "by_charge": {"+2": {"r²SCAN at the core": "10 Si at 2.63–3.20 Å, 0.0 μB", "r²SCAN in the perfect crystal": "10 Si at 2.46–2.77 Å, 0.0 μB", "binding_eV": {"r²SCAN": 1.02, "HSE06": 0.97}}, "+1": {"r²SCAN at the core": "10 Si at 2.61–3.18 Å, 1.0 μB", "r²SCAN in the perfect crystal": "10 Si at 2.46–2.76 Å, 1.0 μB", "binding_eV": {"r²SCAN": 1.06, "HSE06": 1.14}}, "0": {"r²SCAN at the core": "4 Si at 2.33–2.65 Å, 0.0 μB", "r²SCAN in the perfect crystal": "10 Si at 2.45–2.76 Å, 0.0 μB", "binding_eV": {"r²SCAN": 1.35, "HSE06": 1.59}}, "−2": {"r²SCAN at the core": "leaves electrons in a band", "r²SCAN in the perfect crystal": "not calculated"}}, "charge_levels": {"about": "Transitions between the charges that count, in eV above the perfect crystal's valence edge, so with no shallow, hydrogen-like ones. HSE06 has only the charges that r²SCAN makes stable in or near its gap, at the core or in the crystal. The core's are given only within the window in which the clean core stays neutral, as judged by the clean array's bands and by opening a bond to trap two carriers.", "r²SCAN": {"crystal's_gap": 0.77, "in_the_perfect_crystal": {"+2/+1": 0.03, "+1/0": 0.4}, "window": [0.21, 0.57], "at_the_core": "none found", "binding_eV_with_the_Fermi_level_at_the_window's_ends": [1.16, 1.35]}, "HSE06": {"crystal's_gap": 1.15, "in_the_perfect_crystal": {"+2/+1": 0.34, "+1/0": 0.74}, "window": [0.22, 0.95], "at_the_core": {"+1/0": 0.29}, "binding_eV_with_the_Fermi_level_at_the_window's_ends": [1.02, 1.59]}}, "by_place": {"about": "r²SCAN's binding at each unlike place that it relaxed, with the charge +2 there and in the perfect crystal. It leaves out 1 where the defect didn't hold that charge or the other dislocation changed, which may be lower.", "columns": ["x from the core's middle (Å)", "y", "the clean site's volume (% over the crystal's)", "nearest atoms", "binding (eV)"], "rows": [[1.1, -0.8, 4.7, "10 Si at 2.63–3.20 Å", 1.02], [-3.2, -2.3, 2.1, "9 Si at 2.59–2.96 Å", 0.87], [-4.0, -1.9, 1.0, "9 Si at 2.41–2.93 Å", 0.36]]}, "structures_in_r²SCAN": {"about": "Of the main states. Atoms are given in Å from the guest, with z along the line, and at the core y normal to {111}. The crystal's nearest neighbours are 2.36 Å apart. An interstitial's clean site is the six nearest atoms of the clean cell. A Löwdin charge depends on its basis, and suits only a comparison of the two places.", "clean_core": {"period_ang": 7.7, "in_7.70_ang_of_line": {"rings_of_3_4_5_or_7_atoms": {"5": 4, "7": 8}, "atoms_without_their_four_usual_neighbours": {}}, "shortest_and_longest_bonds_ang": {"Si–Si": [2.29, 2.52]}, "least_and_greatest_bond_angle_deg": [92, 126]}, "at_the_core": {"ang_from_the_core's_middle": 0.6, "clean_site's_Voronoi_volume_percent_over_the_crystal's": 2.9, "electron's_potential_energy_at_the_clean_site_over_the_far_atoms'_eV": -0.09, "nearest_atoms": "4 Si at 2.33–2.65 Å", "host_atoms_that_moved_over_0.3_bonds": 1, "Lowdin_charge_e": 1.12, "moment_added_to_the_cell_muB": 0.0, "atoms": ["Zn 0.00 0.00 0.00", "Si -0.22 0.41 2.29", "Si -0.61 0.45 -2.28", "Si -2.39 -0.48 -0.96", "Si 1.43 -0.70 -2.12", "Si -0.13 2.71 -1.74", "Si -0.11 2.73 2.17", "Si -2.14 -2.79 -0.37", "Si 3.38 0.23 -1.05", "Si -3.45 0.35 0.95", "Si 1.23 -2.98 -1.69", "Si -1.23 3.47 0.27", "Si -2.30 -0.46 2.91", "Si 1.42 -0.69 3.43", "Si 1.24 -2.85 2.36", "Si -0.97 -3.57 1.69", "Si 3.27 2.56 -0.43"]}, "in_the_perfect_crystal": {"nearest_atoms": "10 Si at 2.46–2.76 Å", "host_atoms_that_moved_over_0.3_bonds": 0, "Lowdin_charge_e": 1.24, "moment_added_to_the_cell_muB": 1.0, "guest's_Hirshfeld_moment_muB": 0.15, "charge_correction_eV": 0.07, "atoms": ["Zn 0.00 0.00 0.00", "Si 1.16 -0.82 -2.01", "Si 1.16 -0.82 2.01", "Si -2.32 -0.82 0.00", "Si 0.00 2.46 0.00", "Si -1.13 -1.59 -1.95", "Si 1.13 1.60 -1.95", "Si 2.25 -1.59 0.00", "Si -1.13 -1.59 1.95", "Si 1.13 1.60 1.95", "Si -2.26 1.60 0.00"]}}, "notes_on_the_results": {"doubts": ["With the guest taken out again, the dislocation relaxed up to 0.46 eV below the clean cell in r²SCAN. In every method such a fall is taken off the binding of each state whose core has changed in that way, which the main one's hasn't. A state that is only about halfway there is unsure by the whole fall, and a level includes any difference between its two charges' falls."]}, "run_times": ["r²SCAN relaxation of the host alone in the dipole's cell, with a search for lower electronic states, in our DFT code (576 atoms): 301 s on 32 vCPUs (AMD EPYC).", "a search of a defect's sites and shapes, with the learned potential PET-MAD, 2 runs (576 atoms): 357 to 516 s each on 16 vCPUs (AMD EPYC).", "r²SCAN relaxation of the defect in the dipole's cell, with a search for lower electronic states, in our DFT code, 12 runs (577 atoms): 28 to 73 s each on one H100.", "relaxations with a learned potential, and not DFT, 14 runs (577 atoms): 4 to 19 s each on one shared H100.", "r²SCAN relaxation of the host after the guest has left, in the dipole's cell, with a search for lower electronic states, in our DFT code, 2 runs (576 atoms): 25 to 33 s each on one H100.", "HSE06 single point of the defect in the dipole's cell, with a search for lower electronic states, in our DFT code, 3 runs (577 atoms): 48 to 54 s each on one H100.", "HSE06 single point of the host alone in the dipole's cell, with a search for lower electronic states, in our DFT code (576 atoms): 44 s on one H200.", "r²SCAN relaxation of carriers that the clean core traps, in the dipole's cell, with a search for lower electronic states, in our DFT code, 2 runs (576 atoms): 362 to 719 s each on 32 vCPUs (AMD EPYC).", "dielectric-dependent r²SCAN hybrid single point of the defect in the dipole's cell, with a search for lower electronic states, in our DFT code (577 atoms): 60 s on one H100.", "dielectric-dependent r²SCAN hybrid single point of the host alone in the dipole's cell, with a search for lower electronic states, in our DFT code (576 atoms): 59 s on one H200.", "r²SCAN relaxation of the host alone in the perfect supercell, with a search for lower electronic states, in our DFT code (576 atoms): 321 s on 32 vCPUs (AMD EPYC).", "r²SCAN relaxation of the defect in the perfect supercell, with a search for lower electronic states, in our DFT code, 6 runs (577 atoms): 332 to 1,113 s each on 32 vCPUs (AMD EPYC, Intel Xeon).", "HSE06 single point of the defect in the perfect supercell, with a search for lower electronic states, in our DFT code, 3 runs (577 atoms): 46 to 49 s each on one H100.", "HSE06 single point of the host alone in the perfect supercell, with a search for lower electronic states, in our DFT code (576 atoms): 47 s on one H100.", "dielectric-dependent r²SCAN hybrid single point of the defect in the perfect supercell, with a search for lower electronic states, in our DFT code (577 atoms): 61 s on one H100.", "dielectric-dependent r²SCAN hybrid single point of the host alone in the perfect supercell, with a search for lower electronic states, in our DFT code (576 atoms): 56 s on one H200."]}